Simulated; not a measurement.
{"material": "amorphous SiO₂/largely crystalline HfO₂ with an oxide layer of 75% In and 25% La", "family": "dipole layers between amorphous silica and largely crystalline hafnia", "design": {"dopant": "La", "codopant": "In", "share": 75}, "added_cations_1e14_per_cm2": {"In": 5.44, "La": 1.81}, "method": "Learned potentials made this structure. NEP89 quenched the two films, and PET-MAD relaxed them, and then, with every mass set to 25 u, melted the middle of the stack at 5000 K, held it at 3200 K for 4.5 ps, cooled it to 1400 K in 9 ps and then to 100 K, and relaxed it. r²SCAN at 500 eV (PAW, Γ point, dipole correction) then relaxed it for up to 12 steps, towards 0.12 eV/Å. Atoms tagged 0 stayed where the potentials put them, and those tagged 2 moved as one body. The undoped stacks' and crystalline oxides' values were calculated beforehand in the DFT code, with the same PAW files. A threshold shift is the vacuum step of a blank, which is the same stack with a layer of HfO₂, less this stack's.", "check_against_measurements": "This method missed its check: for six elements, differences between mean shifts were 0.32 V off, where 0.25 was allowed and predicting no change gives 0.44. That supports a large change's direction, and not its size. The other quantities are unchecked. No measured shift was compared for In.", "limits": "There is no silicon channel, gate metal or fixed charge, and the layer was put at the interface by hand. The potentials have no explicit long-range electrostatics. PET-MAD's energies favour large dipoles more than r²SCAN's do, so it probably exaggerates differences between layers. The slab's free faces can set its gap. The melt's height is fixed by an assumed volume for each oxide, which the added thickness mostly repeats.", "note": "This is one small glass. Its step scatters from glass to glass by 0.6 to 1.2 V, depending on the layer, so only the mean of many is a prediction. A state's shares are as the DFT code divides it among the atoms, and another division would give other shares.", "zero_of_the_shifts": "The blank only adds HfO₂ to HfO₂, which should shift nothing, yet its vacuum step lies 0.26 ± 0.05 V from that of the stack with no layer, for an unknown cause. So the zero of these shifts is unsure by about that much, and those from the blank were mostly more negative than the measured ones. This layer's mean shift is negative from the blank and positive from the stack with no layer, so the calculation doesn't show which way it moves a threshold.", "threshold_shift_of_all_cells_V": {"mean": -0.252, "standard_error": 0.069, "cells": 127, "mean_from_the_stack_with_no_layer": 0.016}, "r2SCAN": {"vacuum_step_hafnia_less_silica_eV": -1.829, "slab_gap_eV": 3.19, "highest_filled_state_shares": {"Si": 0.02, "O": 0.95, "Hf": 0.01, "La": 0.01, "In": 0.02}, "lowest_empty_state_shares": {"Si": 0.03, "O": 0.57, "Hf": 0.06, "La": 0.01, "In": 0.34}, "threshold_shift_V": 0.223, "largest_force_left_eV_per_angstrom": 0.108, "dopants": {"In": {"effective_coordination_number": 4.84, "oxygen_bond_angstrom": 2.128, "share_of_its_oxygens_on_Si": 0.4, "share_of_its_oxygens_on_Hf": 0.72}, "La": {"effective_coordination_number": 5.49, "oxygen_bond_angstrom": 2.471, "share_of_its_oxygens_on_Si": 0.58, "share_of_its_oxygens_on_Hf": 0.58}}, "Si_O_Si_bridges": 39, "oxygens_on_one_Si": 18, "O_O_bonds": 0}, "structure_from_the_learned_potentials": {"cell_angstrom": [10.5, 10.5, 29.0], "elements": "Si Si O O Si O O Si O Si Si Si O O O O Si Si O O O O Si O O O O O Si O Si O O O O O Si O Si O Si O O O O O O O O O Si O Si Si Si Si O Si O O O O O Si Si O O O O O O Si O Hf O Hf O O O O O O O O O Hf O Hf Hf O O O O O O Hf Hf O Hf Hf O O O O O O Hf Hf O Hf Hf Hf O O Hf O Hf O O Hf O Hf O O Hf Hf O Hf O O O O O O Hf O O O O Hf O Hf O O La In O O O O O O In O In In O O O La In O O In", "tags": "01100001000110100010110101011010010101101011100000010111000111101101010122212111112121121221121211112112222111212221222222221211222111221122111111111111111111111111", "positions_angstrom": [[4.136, 7.156, 6.268], [9.108, 10.146, 13.776], [7.411, 0.319, 19.66], [8.192, 3.64, 8.586], [0.783, 10.255, 5.92], [3.46, 0.611, 8.952], [5.888, 6.121, 8.486], [2.568, 7.193, 10.818], [10.328, 5.417, 7.864], [1.398, 2.364, 6.413], [1.23, 7.497, 5.839], [5.056, 8.956, 15.421], [8.654, 8.624, 14.107], [1.045, 3.868, 5.989], [2.66, 2.868, 10.022], [9.166, 0.664, 8.785], [3.33, 0.616, 7.344], [4.938, 7.411, 8.883], [8.096, 0.663, 12.983], [4.761, 0.127, 6.805], [8.381, 3.041, 14.222], [2.487, 4.14, 15.912], [5.347, 4.935, 7.464], [3.088, 0.797, 11.679], [4.253, 4.158, 8.373], [9.623, 0.377, 15.137], [7.31, 9.97, 7.021], [1.485, 6.542, 9.762], [8.896, 6.799, 10.833], [4.71, 5.647, 6.148], [8.749, 3.663, 10.149], [0.608, 2.029, 7.794], [0.932, 1.259, 5.284], [1.065, 0.709, 10.009], [3.703, 7.352, 7.826], [4.386, 4.953, 10.756], [5.804, 9.42, 7.089], [5.074, 2.508, 10.657], [1.062, 3.756, 15.115], [8.168, 1.87, 6.639], [10.47, 1.545, 9.186], [9.794, 10.191, 6.516], [6.194, 2.573, 13.248], [5.458, 7.554, 16.29], [1.774, 8.52, 11.393], [0.265, 6.257, 5.395], [1.03, 7.616, 7.468], [5.348, 8.243, 6.021], [2.071, 10.156, 6.938], [5.714, 8.797, 8.593], [7.937, 3.423, 7.012], [10.134, 2.85, 10.062], [8.584, 0.428, 7.263], [2.6, 1.216, 10.2], [4.142, 3.585, 9.897], [0.537, 8.439, 12.421], [6.418, 3.913, 6.836], [10.377, 4.962, 6.302], [2.784, 7.264, 5.411], [4.064, 7.552, 10.259], [10.4, 9.935, 12.713], [8.943, 5.186, 10.646], [8.014, 2.91, 11.425], [0.256, 6.779, 8.633], [7.753, 2.252, 12.889], [9.986, 7.243, 12.018], [2.973, 2.084, 6.715], [9.497, 7.416, 9.426], [0.846, 8.879, 5.068], [0.556, 5.101, 14.334], [8.918, 4.305, 6.058], [4.11, 5.258, 12.325], [3.543, 0.313, 23.868], [10.163, 7.311, 22.404], [6.029, 2.062, 22.104], [8.386, 5.553, 19.796], [6.027, 5.561, 22.111], [4.723, 7.266, 20.254], [7.052, 5.569, 18.12], [4.446, 3.835, 20.082], [4.516, 5.621, 18.072], [10.265, 9.194, 18.38], [0.778, 9.059, 22.112], [8.081, 6.053, 14.432], [0.776, 5.562, 22.117], [10.073, 6.754, 14.719], [9.772, 1.92, 18.178], [2.25, 2.062, 23.496], [3.503, 1.917, 19.774], [8.792, 3.81, 23.872], [8.752, 2.067, 21.908], [5.661, 10.353, 15.989], [2.301, 0.081, 19.679], [3.505, 2.068, 21.912], [4.711, 0.379, 20.325], [10.163, 3.811, 22.401], [0.75, 0.47, 18.494], [5.527, 8.763, 13.891], [0.374, 3.842, 18.418], [8.474, 1.996, 19.789], [6.028, 9.06, 22.109], [7.41, 7.335, 19.977], [9.857, 3.76, 20.215], [3.504, 9.059, 21.915], [3.541, 3.811, 23.87], [8.75, 5.56, 21.916], [2.249, 5.56, 23.501], [3.627, 9.088, 19.823], [5.58, 3.912, 16.095], [8.661, 9.057, 19.707], [2.249, 9.06, 23.499], [4.337, 2.104, 12.57], [8.792, 0.314, 23.862], [8.79, 7.311, 23.874], [7.498, 9.06, 23.497], [9.918, 7.292, 20.276], [10.166, 0.312, 22.395], [6.35, 3.81, 23.922], [3.5, 5.56, 21.914], [7.5, 2.062, 23.492], [3.54, 7.31, 23.869], [4.916, 0.312, 22.398], [6.353, 0.313, 23.922], [1.1, 3.81, 23.928], [3.442, 5.706, 19.737], [7.498, 5.56, 23.499], [5.414, 5.732, 13.229], [5.942, 3.884, 18.185], [1.103, 0.312, 23.922], [1.1, 7.313, 23.932], [6.35, 7.312, 23.924], [1.783, 5.193, 18.797], [2.512, 7.602, 18.952], [3.819, 1.362, 14.403], [4.912, 3.811, 22.397], [8.752, 9.057, 21.914], [7.53, 8.838, 17.979], [1.724, 2.454, 19.063], [0.778, 2.063, 22.109], [4.913, 7.309, 22.398], [7.267, 3.687, 19.803], [6.123, 7.434, 18.304], [9.895, 0.388, 20.299], [3.611, 3.872, 13.007], [1.805, 0.116, 14.659], [6.28, 0.218, 17.871], [4.551, 2.15, 18.005], [7.477, 7.332, 11.306], [0.651, 6.999, 16.372], [1.718, 0.663, 16.822], [2.894, 6.348, 12.206], [9.672, 5.516, 18.292], [6.943, 7.502, 13.281], [0.97, 7.996, 13.922], [0.506, 7.194, 18.451], [6.698, 4.484, 14.459], [10.465, 3.585, 16.382], [4.916, 9.128, 18.382], [1.149, 2.371, 14.364], [3.117, 6.61, 16.19], [8.942, 2.105, 16.096], [3.405, 8.818, 15.482], [7.3, 2.216, 17.55], [3.898, 2.564, 16.012]]}, "structure_after_r2SCAN": {"cell_angstrom": [10.5, 10.5, 29.0], "elements": "Si Si O O Si O O Si O Si Si Si O O O O Si Si O O O O Si O O O O O Si O Si O O O O O Si O Si O Si O O O O O O O O O Si O Si Si Si Si O Si O O O O O Si Si O O O O O O Si O Hf O Hf O O O O O O O O O Hf O Hf Hf O O O O O O Hf Hf O Hf Hf O O O O O O Hf Hf O Hf Hf Hf O O Hf O Hf O O Hf O Hf O O Hf Hf O Hf O O O O O O Hf O O O O Hf O Hf O O La In O O O O O O In O In In O O O La In O O In", "tags": "01100001000110100010110101011010010101101011100000010111000111101101010122212111112121121221121211112112222111212221222222221211222111221122111111111111111111111111", "positions_angstrom": [[4.136, 7.156, 6.268], [8.936, 10.242, 13.477], [7.186, 0.486, 19.22], [8.192, 3.64, 8.586], [0.783, 10.255, 5.92], [3.46, 0.611, 8.952], [5.888, 6.121, 8.486], [2.523, 7.251, 10.763], [10.328, 5.417, 7.864], [1.398, 2.364, 6.413], [1.23, 7.497, 5.839], [4.962, 9.174, 14.955], [8.476, 8.732, 13.826], [1.045, 3.868, 5.989], [2.586, 2.846, 10.002], [9.166, 0.664, 8.785], [3.33, 0.616, 7.344], [4.938, 7.411, 8.883], [7.895, 0.743, 12.72], [4.761, 0.127, 6.805], [8.278, 3.161, 13.947], [2.181, 4.388, 15.636], [5.347, 4.935, 7.464], [3.003, 0.795, 11.663], [4.253, 4.158, 8.373], [9.506, 0.5, 14.793], [7.31, 9.97, 7.021], [1.464, 6.51, 9.753], [8.832, 6.819, 10.718], [4.71, 5.647, 6.148], [8.762, 3.701, 10.103], [0.608, 2.029, 7.794], [0.932, 1.259, 5.284], [1.034, 0.672, 9.974], [3.703, 7.352, 7.826], [4.161, 4.99, 10.695], [5.804, 9.42, 7.089], [5.008, 2.557, 10.608], [0.834, 3.951, 14.724], [8.168, 1.87, 6.639], [10.455, 1.551, 9.18], [9.794, 10.191, 6.516], [6.065, 2.656, 13.127], [5.35, 7.738, 15.767], [1.683, 8.598, 11.203], [0.265, 6.257, 5.395], [1.03, 7.616, 7.468], [5.348, 8.243, 6.021], [2.071, 10.156, 6.938], [5.714, 8.797, 8.593], [7.937, 3.423, 7.012], [10.116, 2.832, 10.096], [8.584, 0.428, 7.263], [2.553, 1.193, 10.167], [4.045, 3.598, 9.86], [0.419, 8.571, 12.195], [6.418, 3.913, 6.836], [10.377, 4.962, 6.302], [2.784, 7.264, 5.411], [4.043, 7.576, 10.25], [10.194, 10.035, 12.371], [9.007, 5.216, 10.591], [7.842, 3.004, 11.251], [0.256, 6.779, 8.633], [7.594, 2.334, 12.688], [9.886, 7.312, 11.926], [2.973, 2.084, 6.715], [9.483, 7.46, 9.355], [0.846, 8.879, 5.068], [0.353, 5.265, 13.896], [8.918, 4.305, 6.058], [3.971, 5.333, 12.256], [3.296, 0.496, 23.395], [9.916, 7.493, 21.932], [5.782, 2.244, 21.632], [8.15, 5.73, 19.328], [5.78, 5.743, 21.639], [4.49, 7.472, 19.803], [6.819, 5.733, 17.666], [4.222, 4.024, 19.606], [4.274, 5.825, 17.598], [10.071, 9.367, 17.925], [0.53, 9.242, 21.64], [7.918, 6.174, 14.174], [0.528, 5.744, 21.645], [9.871, 6.897, 14.349], [9.57, 2.087, 17.744], [2.003, 2.244, 23.024], [3.257, 2.082, 19.335], [8.544, 3.992, 23.4], [8.505, 2.249, 21.436], [5.705, 10.495, 15.513], [2.077, 0.259, 19.256], [3.258, 2.251, 21.44], [4.493, 0.543, 19.845], [9.915, 3.994, 21.929], [0.54, 0.644, 18.058], [5.349, 8.978, 13.396], [0.166, 4.039, 17.966], [8.23, 2.184, 19.324], [5.78, 9.243, 21.636], [7.184, 7.523, 19.491], [9.625, 3.923, 19.741], [3.256, 9.242, 21.443], [3.294, 3.993, 23.398], [8.502, 5.743, 21.444], [2.002, 5.742, 23.028], [3.419, 9.263, 19.341], [5.325, 4.042, 15.765], [8.438, 9.245, 19.226], [2.002, 9.242, 23.027], [4.224, 2.183, 12.49], [8.544, 0.496, 23.39], [8.543, 7.494, 23.402], [7.251, 9.242, 23.024], [9.686, 7.473, 19.819], [9.919, 0.494, 21.923], [6.103, 3.992, 23.45], [3.253, 5.743, 21.442], [7.253, 2.244, 23.02], [3.293, 7.493, 23.397], [4.668, 0.494, 21.926], [6.105, 0.496, 23.45], [0.853, 3.992, 23.456], [3.231, 5.913, 19.266], [7.251, 5.742, 23.027], [5.3, 5.85, 13.057], [5.688, 4.07, 17.814], [0.856, 0.495, 23.45], [0.853, 7.496, 23.46], [6.103, 7.494, 23.452], [1.492, 5.403, 18.525], [2.32, 7.796, 18.429], [3.699, 1.439, 14.266], [4.665, 3.993, 21.924], [8.505, 9.24, 21.442], [7.337, 9.034, 17.507], [1.509, 2.643, 18.598], [0.531, 2.245, 21.636], [4.666, 7.491, 21.926], [7.03, 3.888, 19.409], [5.943, 7.625, 17.788], [9.664, 0.574, 19.834], [3.516, 3.964, 12.989], [1.639, 0.292, 14.253], [6.001, 0.448, 17.458], [4.35, 2.26, 17.605], [7.378, 7.308, 11.098], [0.471, 7.091, 15.99], [1.561, 0.879, 16.429], [2.79, 6.464, 12.201], [9.43, 5.685, 17.826], [6.747, 7.606, 13.031], [0.849, 8.235, 13.717], [0.296, 7.357, 18.039], [6.578, 4.594, 14.252], [10.213, 3.746, 15.946], [4.691, 9.29, 17.874], [1.068, 2.579, 13.975], [2.886, 6.898, 15.689], [8.743, 2.194, 15.76], [3.313, 9.083, 15.08], [7.101, 2.41, 17.228], [3.544, 2.819, 15.709]]}, "run_times": ["melt and quench of 2 cells with the learned potential PET-MAD, 64 runs (164 atoms): 2,007 to 5,425 s each on 4 vCPUs (AMD EPYC, Intel Xeon).", "r²SCAN relaxation, 127 runs (164 atoms): 134 to 1,088 s each on 16 vCPUs (AMD EPYC, Intel Xeon).", "HSE06 single point, 4 runs (164 atoms): 428 to 749 s each on 16 vCPUs (AMD EPYC)."]}